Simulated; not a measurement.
{"formula": "InGa2CrSe6", "space_group": "C2/c", "property": "Bader charges", "method": {"name": "r²SCAN, with Bader's analysis of the density", "program": "our DFT code", "known_error": "In our tests on over 100 crystals, our DFT code's and VASP's mean charges of an element differed by 0.01 e in the median, and by about 0.3 e at most, in perchlorates, where our DFT code's match a calculation with all the electrons."}, "notes": ["Sites are numbered by element in the order of the structure's list, and are given only where an element's atoms differ by 0.05 e or more.", "A Bader charge is not an oxidation state: in a salt it's usually smaller, and in an alloy it also counts how the atoms share the space.", "Our own script averages the atoms' charges, and gives any maximum of the density on a bond between two like atoms of a non-metal or metalloid to those atoms.", "The remaining notes are on the crystal's structure and ground state.", "r²SCAN can choose the wrong magnetic order, or give one to a crystal that really has none."], "caution": "The crystal's structure or ground state is in some doubt; see the notes after the results.", "structure": {"cell": {"a": 12.573, "b": 11.543, "c": 6.694, "beta": 101.84}, "sites": [["In", "4e", 0, 0.2341, 0.25], ["Ga", "8f", 0.1889, 0.0941, 0.7965], ["Cr", "4e", 0, 0.5888, 0.25], ["Se", "8f", 0.109, 0.4206, 0.1172], ["Se", "8f", 0.1291, 0.2704, 0.6197], ["Se", "8f", 0.1313, 0.079, 0.1124]], "relaxed_in": "r²SCAN", "starting_structure": "a calculated one from the Alexandria database"}, "values": {"mean_charges_e": {"In": 1.27, "Ga": 1.11, "Cr": 1.29, "Se": -0.8}, "charges_of_unlike_sites_e": {"Se1": -0.84, "Se2": -0.75, "Se3": -0.81}, "mean_basin_volumes_Å3": {"In": 16.7, "Ga": 14.7, "Cr": 11.3, "Se": 30.1}}, "ground_state": {"method": "r²SCAN", "program": "our DFT code", "energy_above_hull_meV_per_atom": 83, "magnetic_order": "antiferromagnetic"}, "notes_on_the_results": {"notes": ["The remaining notes are on the crystal's structure and ground state.", "Without a U, the gap in r²SCAN of a compound with moments on an open d shell can be several times too narrow."]}, "run_times": {"this_property": ["Our DFT code, r²SCAN single point with Bader charges (40 atoms, 48 k-points, spin-polarised): 9.5 min on 16 vCPUs (Intel Xeon)."]}}